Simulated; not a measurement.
{"formula": "C10H7ClN2O2", "space_group": "P2_1", "property": "electric field gradients and quadrupole couplings", "method": {"name": "r²SCAN+rVV10", "program": "dft", "known_error": "In our tests on 74 crystals, 83 quadrupole couplings of various elements lay typically 10% from the measured ones, and within 25% four times in five, though small ones can be far off."}, "notes": ["The gradients are for atoms at rest. Vzz is the tensor's principal value of largest size. A coupling is the size of eQVzz/h, for the isotope's tabulated quadrupole moment Q (Stone, IAEA, INDC(NDS)-0833, 2021). A site's number counts its element's sites in the structure's order.", "Our tests had no ²H, and no ¹⁴N in a molecule. Where water or a CH₃, NH₃ or NH₄ group turns, a measured coupling is an average, and can be far smaller."], "caution": "The crystal's structure or ground state is in some doubt; see the notes after the results.", "structure": {"cell": {"a": 5.432, "b": 5.298, "c": 15.527, "beta": 97.99}, "sites": [["C", "2a", -0.005, -0.0171, 0.417], ["C", "2a", 0.1407, 0.3505, 0.9274], ["C", "2a", 0.1752, 0.2057, 0.8552], ["C", "2a", 0.275, 0.9422, 0.301], ["C", "2a", 0.323, 0.0897, 0.2214], ["C", "2a", 0.352, 0.2826, 0.8043], ["C", "2a", 0.3905, 0.1418, 0.7241], ["C", "2a", 0.4228, 0.7342, 0.3252], ["C", "2a", 0.4392, 0.633, 0.9023], ["C", "2a", 0.4876, 0.5, 0.829], ["H", "2a", 0.0017, 0.2942, 0.9679], ["H", "2a", 0.0178, 0.2022, 0.3056], ["H", "2a", 0.0715, 0.2891, 0.5833], ["H", "2a", 0.0647, 0.0389, 0.8384], ["H", "2a", 0.1366, 0.0094, 0.4734], ["H", "2a", 0.159, 0.6117, 0.5788], ["H", "2a", 0.4576, 0.3042, 0.079], ["O", "2a", 0.2019, 0.2801, 0.2021], ["O", "2a", 0.2613, 0.9548, 0.7015], ["N", "2a", 0.0908, 0.0441, 0.3369], ["N", "2a", 0.2687, 0.5615, 0.9511], ["Cl", "2a", 0.3977, 0.5626, 0.4189]], "relaxed_in": "r²SCAN+rVV10", "starting_structure": "a measured one from the Crystallography Open Database"}, "values": {"sites": {"C1": {"Vzz_1e21_V_per_m2": 3.52, "asymmetry": 0.13}, "C2": {"Vzz_1e21_V_per_m2": 3.74, "asymmetry": 0.58}, "C3": {"Vzz_1e21_V_per_m2": 3.55, "asymmetry": 0.25}, "C4": {"Vzz_1e21_V_per_m2": 2.47, "asymmetry": 0.69}, "C5": {"Vzz_1e21_V_per_m2": 4.45, "asymmetry": 0.24}, "C6": {"Vzz_1e21_V_per_m2": 3.46, "asymmetry": 0.35}, "C7": {"Vzz_1e21_V_per_m2": 3.63, "asymmetry": 0.19}, "C8": {"Vzz_1e21_V_per_m2": 3.73, "asymmetry": 0.09}, "C9": {"Vzz_1e21_V_per_m2": 3.67, "asymmetry": 0.51}, "C10": {"Vzz_1e21_V_per_m2": 2.28, "asymmetry": 0.48}, "H1": {"Vzz_1e21_V_per_m2": 2.59, "asymmetry": 0.06, "isotope": "2H", "quadrupole_coupling_size_MHz": 0.179, "highest_NQR_line_MHz": 0.137}, "H2": {"Vzz_1e21_V_per_m2": 3.07, "asymmetry": 0.18, "isotope": "2H", "quadrupole_coupling_size_MHz": 0.212, "highest_NQR_line_MHz": 0.168}, "H3": {"Vzz_1e21_V_per_m2": 2.75, "asymmetry": 0.07, "isotope": "2H", "quadrupole_coupling_size_MHz": 0.19, "highest_NQR_line_MHz": 0.146}, "H4": {"Vzz_1e21_V_per_m2": 2.77, "asymmetry": 0.03, "isotope": "2H", "quadrupole_coupling_size_MHz": 0.191, "highest_NQR_line_MHz": 0.145}, "H5": {"Vzz_1e21_V_per_m2": 2.71, "asymmetry": 0.07, "isotope": "2H", "quadrupole_coupling_size_MHz": 0.187, "highest_NQR_line_MHz": 0.144}, "H6": {"Vzz_1e21_V_per_m2": 2.73, "asymmetry": 0.08, "isotope": "2H", "quadrupole_coupling_size_MHz": 0.189, "highest_NQR_line_MHz": 0.145}, "H7": {"Vzz_1e21_V_per_m2": 2.73, "asymmetry": 0.05, "isotope": "2H", "quadrupole_coupling_size_MHz": 0.189, "highest_NQR_line_MHz": 0.144}, "O1": {"Vzz_1e21_V_per_m2": -17.2, "asymmetry": 0.27, "isotope": "17O", "quadrupole_coupling_size_MHz": 10.6, "highest_NQR_line_MHz": 3.15}, "O2": {"Vzz_1e21_V_per_m2": -17.3, "asymmetry": 0.01, "isotope": "17O", "quadrupole_coupling_size_MHz": 10.7, "highest_NQR_line_MHz": 3.21}, "N1": {"Vzz_1e21_V_per_m2": -6.17, "asymmetry": 0.6, "isotope": "14N", "quadrupole_coupling_size_MHz": 3.05, "highest_NQR_line_MHz": 2.75}, "N2": {"Vzz_1e21_V_per_m2": -9.98, "asymmetry": 0.36, "isotope": "14N", "quadrupole_coupling_size_MHz": 4.93, "highest_NQR_line_MHz": 4.14}, "Cl": {"Vzz_1e21_V_per_m2": 35.8, "asymmetry": 0.16, "Vzz_axis": "towards a neighbouring C", "isotope": "35Cl", "quadrupole_coupling_size_MHz": 70.8, "highest_NQR_line_MHz": 35.5}}}, "ground_state": {"method": "r²SCAN+rVV10", "program": "dft", "energy_above_hull_meV_per_atom": 319, "magnetic_order": "none"}, "notes_on_the_results": {"notes": ["By Löwdin's projections, Cl's p orbital along the axis of Vzz holds 1.27 electrons, and the two across it 1.93 each on average. These counts move charge from anions to cations, so they compare only between sites with like neighbours, and to about 0.03 electron. In our tests such counts followed large changes of a gradient, but not always those of about 10%.", "The remaining notes are on the crystal's structure and ground state.", "The crystal's relaxation moved far from the starting structure.", "Its volume ends 7% smaller than in the measured structure from which it began. The calculation leaves out thermal and zero-point expansion.", "In our tests on crystals of molecules, so narrow a gap in r²SCAN+rVV10 was typically 25 to 40% narrower than HSE06's, which may itself be too narrow."]}, "run_times": {"this_property": ["r²SCAN+rVV10 single point with electric field gradients (44 atoms, 100 k-points): 28 s on 16 vCPUs (AMD EPYC).", "r²SCAN+rVV10 single point (44 atoms, 100 k-points): 38 s on 16 vCPUs (AMD EPYC).", "Together these used 18 vCPU-minutes."]}}